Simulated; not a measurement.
{"material": "Hf(0001) on MgO(001) (rock salt structure)", "family": "metal films on oxides and halides", "design": {"metal": "Hf(0001)", "substrate": "MgO(001)"}, "interface": "Hf(0001) on MgO(001) (rock salt structure)", "metal_structure": "hcp", "model": "A clean film on a clean face, at 0 K. It is strained to a common cell with at least six of its atoms to a layer, and never to a smaller one or a multiple of that, even where the two lattices match, so it usually meets the face at many different sites. The work of adhesion is the work to part them, or twice the metal's surface energy if that is less. The contact angle follows from it by the Young–Dupré equation.", "method": "r²SCAN+rVV10 with PAW at 450 eV, in the DFT code. The learned potential PET-MAD searched for the face's reconstruction and the film's placing, and DFT relaxed the lowest that it found, with the ceramic's lower half held and the film's outer layers rigid. There is no dipole correction. Each material's crystal and surface energy, and an insulator's band edges, were calculated once beforehand, and aren't among this design's timed runs.", "check_against_measurements": {"summary": "The work of adhesion was compared with published wetting, mostly read at second hand (Harding 1970, Ogino 1973, Li 1992, Gladkikh 2015, and others). Nearly all is of liquid drops, whose works were divided by 0.78, the median ratio of the liquids' measured tensions to the calculated surface energies. On 46 pairs, changes were 0.73 J/m² off, against 0.84 for predicting none, but changes of substrate alone were no better than predicting none, and Fe, Co and Ni on silica came out about 1 J/m² too low. So the least change is supported only for a change of metal. A single contact angle, fitted to all pairs, does better, at 0.60. Pairs that reacted in the laboratory were left out, though some are allowed here, such as Ti on MgO. The angle was not scored, and the height and the barrier are unchecked. Three pairs that were found later, on Y₂O₃ and BaTiO₃, were missed by 0.4 to 0.6 J/m², and leave those figures nearly as they are. Only 16 of the listed crystals were compared, so the rest are unchecked, as are films of Sb, Bi and compounds.", "properties": {"work of adhesion": {"bar": "missed, with an error in a change of 0.73 J/m² where at most 0.45 was allowed, and 73% of signs right where 80% were needed", "least_change_taken_as_resolved": "0.8 J/m²"}}, "failed": {"a work of adhesion's change between two substrates": "an error in a change of 0.68 J/m², against a bar of 0.45 and 0.60 for predicting no change"}}, "known_limit": "The work to part is the strained film's, while the metal's surface energy is the unstrained one. The contact angle, the cap on the work of adhesion and any interface energy therefore mix the two, and may be biased where the strain changes the film's area by over 5%, as it does in this cell. The size of that bias wasn't calculated.", "work_of_adhesion_J_per_m2": 1.17, "work_to_part_J_per_m2": 1.17, "work_to_part_before_sides_relax_J_per_m2": 1.92, "work_to_part_by_PET_MAD_J_per_m2": 0.82, "given_back_as_sides_relax_J_per_m2": {"film": 0.46, "ceramic": 0.29}, "contact_angle_degrees": 117, "metal_surface_energy_J_per_m2": 2.17, "ceramic_surface_energy_mean_of_both_faces_J_per_m2": 1.26, "first_layer_above_highest_ceramic_atom_angstrom": 2.57, "first_layer_to_nearest_ceramic_atom": {"Hf–O": {"least_angstrom": 2.22, "mean_angstrom": 2.93, "film_atoms": 12, "film_atoms_near_the_least": 6, "near_means_within_angstrom": 0.35}, "Hf–Mg": {"least_angstrom": 2.92, "mean_angstrom": 3.11, "film_atoms": 12, "film_atoms_near_the_least": 11, "near_means_within_angstrom": 0.35}}, "in_the_top_angstrom_of_a_cell_of_the_bare_face": "1 O and 1 Mg", "area_angstrom2": 96.8, "film_principal_strains": [-0.0144, -0.0689], "angle_as_laid_between_film_shortest_in_plane_bond_and_face_shortest_repeat_degrees": 14.0, "k_mesh": [3, 3, 1], "electron_barrier_with_HSE06_edges_eV": 2.42, "ceramic_HSE06_gap_on_its_mesh_eV": 6.61, "barrier_range_over_the_middle_atoms_eV": 0.53, "barrier_definition": "The bulk's HSE06 conduction edge, lined up on the electrostatic potential at the slab's middle atoms, less the slab's r²SCAN+rVV10 Fermi level. The range is the span of those atoms' line-ups. That span is between single sites of a thin, relaxed slab, and isn't the mean's error. In 173 test designs the innermost atoms alone moved the mean by at most about 0.25 eV.", "bulk_HSE06_and_r2SCAN_edges_seconds_on_16_CPUs": 3, "structure_relaxed_by_PET_MAD": {"cell_angstrom": [[2.966, 8.899, 0.0], [-8.899, 5.933, 0.0], [0.0, 0.0, 27.974]], "elements": ["O", "O", "O", "O", "O", "O", "O", "O", "O", "O", "O", "Mg", "Mg", "Mg", "Mg", "Mg", "Mg", "Mg", "Mg", "Mg", "Mg", "Mg", "O", "O", "O", "O", "O", "O", "O", "O", "O", "O", "O", "Mg", "Mg", "Mg", "Mg", "Mg", "Mg", "Mg", "Mg", "Mg", "Mg", "Mg", "O", "O", "O", "O", "O", "O", "O", "O", "O", "O", "O", "Mg", "Mg", "Mg", "Mg", "Mg", "Mg", "Mg", "Mg", "Mg", "Mg", "Mg", "O", "O", "O", "O", "O", "O", "O", "O", "O", "O", "O", "Mg", "Mg", "Mg", "Mg", "Mg", "Mg", "Mg", "Mg", "Mg", "Mg", "Mg", "Hf", "Hf", "Hf", "Hf", "Hf", "Hf", "Hf", "Hf", "Hf", "Hf", "Hf", "Hf", "Hf", "Hf", "Hf", "Hf", "Hf", "Hf", "Hf", "Hf", "Hf", "Hf", "Hf", "Hf", "Hf", "Hf", "Hf", "Hf", "Hf", "Hf", "Hf", "Hf", "Hf", "Hf", "Hf", "Hf", "Hf", "Hf", "Hf", "Hf", "Hf", "Hf", "Hf", "Hf", "Hf", "Hf", "Hf", "Hf"], "positions_angstrom": [[-4.45, 7.416, 5.5], [-4.45, 10.383, 5.5], [-4.45, 13.349, 5.5], [-1.483, 4.45, 5.5], [-1.483, 7.416, 5.5], [-1.483, 10.383, 5.5], [-4.45, 4.45, 5.5], [-7.416, 7.416, 5.5], [1.483, 4.45, 5.5], [1.483, 7.416, 5.5], [-1.483, 1.483, 5.5], [-5.933, 5.933, 5.54], [-5.933, 8.899, 5.54], [-5.933, 11.866, 5.54], [-2.966, 2.966, 5.54], [-2.966, 5.933, 5.54], [-2.966, 8.899, 5.54], [-2.966, 11.866, 5.54], [0.0, -0.0, 5.54], [-0.0, 2.966, 5.54], [0.0, 5.933, 5.54], [0.0, 8.899, 5.54], [-5.933, 5.933, 7.622], [-5.933, 8.899, 7.622], [-5.933, 11.866, 7.622], [-2.966, 2.966, 7.622], [-2.966, 5.933, 7.622], [-2.966, 8.899, 7.622], [-2.966, 11.866, 7.622], [0.0, 0.0, 7.622], [0.0, 2.966, 7.622], [0.0, 5.933, 7.622], [0.0, 8.899, 7.622], [-4.45, 7.416, 7.622], [-4.45, 10.383, 7.622], [-4.45, 13.349, 7.622], [-1.483, 4.45, 7.622], [-1.483, 7.416, 7.622], [-1.483, 10.383, 7.622], [-4.45, 4.45, 7.622], [-7.416, 7.416, 7.622], [1.483, 4.45, 7.622], [1.483, 7.416, 7.622], [-1.483, 1.483, 7.622], [-4.444, 7.464, 9.748], [-4.45, 10.398, 9.79], [-4.442, 13.327, 9.726], [-1.44, 4.446, 9.748], [-1.484, 7.415, 9.754], [-1.525, 10.386, 9.743], [-4.444, 4.457, 9.697], [-7.422, 7.439, 9.729], [1.488, 4.434, 9.79], [1.48, 7.368, 9.744], [-1.486, 1.475, 9.696], [-5.924, 5.941, 9.706], [-5.935, 8.89, 9.726], [-5.926, 11.877, 9.727], [-2.966, 2.966, 9.701], [-2.948, 5.954, 9.722], [-2.96, 8.904, 9.731], [-2.948, 11.891, 9.71], [-0.009, -0.012, 9.704], [-0.018, 2.942, 9.71], [-0.003, 5.928, 9.734], [-0.018, 8.876, 9.717], [-5.92, 5.947, 11.725], [-5.993, 8.881, 11.948], [-5.862, 11.885, 11.943], [-2.966, 2.963, 11.715], [-2.946, 5.96, 11.757], [-3.008, 9.001, 12.02], [-2.883, 11.991, 12.001], [-0.01, -0.017, 11.724], [-0.085, 2.835, 12.0], [0.062, 5.836, 12.014], [-0.017, 8.868, 11.742], [-4.468, 7.404, 11.902], [-4.452, 10.446, 11.877], [-4.43, 13.426, 11.865], [-1.524, 4.411, 11.89], [-1.478, 7.414, 12.022], [-1.435, 10.415, 11.881], [-4.371, 4.525, 11.811], [-7.435, 7.336, 11.852], [1.516, 4.407, 11.867], [1.503, 7.429, 11.906], [-1.563, 1.397, 11.806], [-10.389, 21.427, 14.977], [-8.37, 19.241, 14.964], [-6.164, 17.409, 14.266], [-13.33, 20.849, 14.849], [-11.637, 18.174, 14.318], [-9.285, 16.394, 14.931], [-7.372, 14.248, 14.974], [-14.555, 17.82, 14.369], [-12.117, 15.243, 14.312], [-10.317, 13.39, 15.241], [-5.609, 20.364, 14.316], [-12.114, 23.694, 14.324], [-12.118, 22.042, 17.346], [-10.161, 19.705, 17.313], [-8.091, 17.538, 17.419], [-6.12, 15.366, 17.387], [-13.116, 19.034, 17.212], [-11.128, 16.796, 17.234], [-9.078, 14.642, 17.492], [-7.163, 12.345, 17.25], [-14.044, 16.095, 17.162], [-9.177, 22.747, 17.418], [-7.153, 20.46, 17.436], [-5.134, 18.343, 17.153], [-10.322, 21.563, 19.96], [-8.345, 19.338, 19.96], [-6.367, 17.113, 19.96], [-13.289, 20.821, 19.96], [-11.311, 18.596, 19.96], [-9.333, 16.371, 19.96], [-7.356, 14.146, 19.96], [-14.278, 17.855, 19.96], [-12.3, 15.63, 19.96], [-10.322, 13.405, 19.96], [-5.378, 20.08, 19.96], [-12.3, 23.788, 19.96], [-11.97, 22.057, 22.474], [-9.993, 19.832, 22.474], [-8.015, 17.607, 22.474], [-6.037, 15.382, 22.474], [-12.959, 19.091, 22.474], [-10.981, 16.866, 22.474], [-9.004, 14.641, 22.474], [-7.026, 12.416, 22.474], [-13.948, 16.124, 22.474], [-9.004, 22.799, 22.474], [-7.026, 20.574, 22.474], [-5.048, 18.349, 22.474]]}, "structure_relaxed_by_DFT": {"cell_angstrom": [[2.966, 8.899, 0.0], [-8.899, 5.933, 0.0], [0.0, 0.0, 27.974]], "elements": ["O", "O", "O", "O", "O", "O", "O", "O", "O", "O", "O", "Mg", "Mg", "Mg", "Mg", "Mg", "Mg", "Mg", "Mg", "Mg", "Mg", "Mg", "O", "O", "O", "O", "O", "O", "O", "O", "O", "O", "O", "Mg", "Mg", "Mg", "Mg", "Mg", "Mg", "Mg", "Mg", "Mg", "Mg", "Mg", "O", "O", "O", "O", "O", "O", "O", "O", "O", "O", "O", "Mg", "Mg", "Mg", "Mg", "Mg", "Mg", "Mg", "Mg", "Mg", "Mg", "Mg", "O", "O", "O", "O", "O", "O", "O", "O", "O", "O", "O", "Mg", "Mg", "Mg", "Mg", "Mg", "Mg", "Mg", "Mg", "Mg", "Mg", "Mg", "Hf", "Hf", "Hf", "Hf", "Hf", "Hf", "Hf", "Hf", "Hf", "Hf", "Hf", "Hf", "Hf", "Hf", "Hf", "Hf", "Hf", "Hf", "Hf", "Hf", "Hf", "Hf", "Hf", "Hf", "Hf", "Hf", "Hf", "Hf", "Hf", "Hf", "Hf", "Hf", "Hf", "Hf", "Hf", "Hf", "Hf", "Hf", "Hf", "Hf", "Hf", "Hf", "Hf", "Hf", "Hf", "Hf", "Hf", "Hf"], "positions_angstrom": [[-4.45, 7.416, 5.5], [-4.45, 10.383, 5.5], [-4.45, 13.349, 5.5], [-1.483, 4.45, 5.5], [-1.483, 7.416, 5.5], [-1.483, 10.383, 5.5], [-4.45, 4.45, 5.5], [-7.416, 7.416, 5.5], [1.483, 4.45, 5.5], [1.483, 7.416, 5.5], [-1.483, 1.483, 5.5], [-5.933, 5.933, 5.54], [-5.933, 8.899, 5.54], [-5.933, 11.866, 5.54], [-2.966, 2.966, 5.54], [-2.966, 5.933, 5.54], [-2.966, 8.899, 5.54], [-2.966, 11.866, 5.54], [0.0, -0.0, 5.54], [0.0, 2.966, 5.54], [0.0, 5.933, 5.54], [0.0, 8.899, 5.54], [-5.933, 5.933, 7.622], [-5.933, 8.899, 7.622], [-5.933, 11.866, 7.622], [-2.966, 2.966, 7.622], [-2.966, 5.933, 7.622], [-2.966, 8.899, 7.622], [-2.966, 11.866, 7.622], [0.0, 0.0, 7.622], [0.0, 2.966, 7.622], [0.0, 5.933, 7.622], [0.0, 8.899, 7.622], [-4.45, 7.416, 7.622], [-4.45, 10.383, 7.622], [-4.45, 13.349, 7.622], [-1.483, 4.45, 7.622], [-1.483, 7.416, 7.622], [-1.483, 10.383, 7.622], [-4.45, 4.45, 7.622], [-7.416, 7.416, 7.622], [1.483, 4.45, 7.622], [1.483, 7.416, 7.622], [-1.483, 1.483, 7.622], [-4.444, 7.469, 9.736], [-4.452, 10.398, 9.792], [-4.444, 13.321, 9.724], [-1.433, 4.446, 9.735], [-1.483, 7.416, 9.739], [-1.532, 10.387, 9.74], [-4.449, 4.452, 9.689], [-7.421, 7.445, 9.72], [1.488, 4.435, 9.792], [1.48, 7.365, 9.739], [-1.485, 1.48, 9.687], [-5.923, 5.941, 9.698], [-5.934, 8.886, 9.726], [-5.932, 11.88, 9.729], [-2.966, 2.965, 9.695], [-2.95, 5.953, 9.706], [-2.958, 8.9, 9.73], [-2.949, 11.89, 9.708], [-0.012, -0.007, 9.697], [-0.018, 2.942, 9.708], [-0.004, 5.933, 9.732], [-0.015, 8.878, 9.709], [-5.92, 5.943, 11.701], [-5.983, 8.883, 11.954], [-5.877, 11.879, 11.966], [-2.961, 2.967, 11.697], [-2.94, 5.965, 11.709], [-3.016, 8.995, 12.033], [-2.901, 11.979, 12.033], [-0.012, -0.0, 11.7], [-0.068, 2.857, 12.021], [0.052, 5.835, 12.025], [-0.027, 8.866, 11.713], [-4.462, 7.375, 11.881], [-4.468, 10.43, 11.839], [-4.444, 13.451, 11.833], [-1.549, 4.424, 11.847], [-1.482, 7.41, 11.975], [-1.404, 10.404, 11.862], [-4.364, 4.536, 11.788], [-7.425, 7.328, 11.829], [1.501, 4.392, 11.844], [1.495, 7.466, 11.898], [-1.564, 1.398, 11.789], [-10.389, 21.391, 14.941], [-8.444, 19.225, 14.9], [-6.184, 17.401, 14.226], [-13.336, 20.802, 14.833], [-11.613, 18.199, 14.229], [-9.311, 16.387, 14.923], [-7.348, 14.26, 14.956], [-14.566, 17.821, 14.291], [-12.13, 15.23, 14.24], [-10.272, 13.43, 15.188], [-5.632, 20.384, 14.236], [-12.119, 23.687, 14.303], [-12.159, 22.039, 17.277], [-10.254, 19.633, 17.204], [-8.132, 17.54, 17.355], [-6.148, 15.397, 17.323], [-13.19, 18.994, 17.17], [-11.22, 16.769, 17.166], [-9.109, 14.646, 17.426], [-7.233, 12.314, 17.167], [-14.114, 16.044, 17.16], [-9.203, 22.751, 17.331], [-7.235, 20.428, 17.35], [-5.183, 18.344, 17.12], [-10.334, 21.55, 19.918], [-8.356, 19.325, 19.918], [-6.378, 17.1, 19.918], [-13.3, 20.808, 19.918], [-11.322, 18.583, 19.918], [-9.345, 16.358, 19.918], [-7.367, 14.134, 19.918], [-14.289, 17.842, 19.918], [-12.311, 15.617, 19.918], [-10.334, 13.392, 19.918], [-5.39, 20.066, 19.918], [-12.311, 23.774, 19.918], [-11.982, 22.044, 22.432], [-10.004, 19.819, 22.432], [-8.026, 17.594, 22.432], [-6.049, 15.37, 22.432], [-12.97, 19.078, 22.432], [-10.993, 16.853, 22.432], [-9.015, 14.628, 22.432], [-7.038, 12.403, 22.432], [-13.959, 16.111, 22.432], [-9.015, 22.786, 22.432], [-7.038, 20.561, 22.432], [-5.06, 18.336, 22.432]]}, "run_times": ["search of a film's placings with PET-MAD (136 atoms): 89 s on 16 vCPUs (AMD EPYC).", "r²SCAN+rVV10 relaxation of a slab, 5 runs (48 to 136 atoms): 46 to 1,206 s each on 16 vCPUs (AMD EPYC).", "r²SCAN+rVV10 levels of a slab (136 atoms): 237 s on 16 vCPUs (Intel Xeon)."]}